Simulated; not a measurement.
{"formula": "Ho", "space_group": "P6_3/mmc", "property": "relaxed structure and ground state", "method": {"name": "vdW-DF2", "program": "VASP 6.6.1", "in_general": "The crystal is relaxed with density functional theory in VASP, a plane-wave PAW code, using vdW-DF2, a nonlocal van der Waals functional, with spin. DFT starts from a learned potential's guess (PET-MAD or PET-OMat) where that lies near the starting structure, and from the starting structure too where the guess goes far. A few collinear magnetic orders are tried wherever a moment survives, and the relaxation keeps the starting symmetry unless such an order lowers it. All this is at 0 K, for perfectly ordered crystals, without zero-point energy, spin–orbit coupling or a Hubbard U. VASP gives the energies, forces and stresses, and our own optimiser moves the atoms and the cell, with the stress corrected for the finite cutoff.", "caveats": ["Holding 4f in the core can leave false steps in formation energy against La and Lu, which keep it in the valence. We haven't measured them in vdW-DF2. A frozen 4f shell overstates the lanthanides' contraction. In our r²SCAN tests against measured cells, insulators' volumes were typically 2% too large with Pr or Nd and 1 to 2% too small with Dy to Tm, against 0.5% too large with Y, La or Lu.", "Our PAW files hold the 4f electrons of Ho in the core, as those of a trivalent ion, so its 4f moments and levels are left out unless a method treats that shell by name."]}, "notes": ["Ho is calculated as trivalent, with its 4f electrons held in the core, so their moment and levels are left out.", "Holding 4f in the core can leave false steps in formation energy against La and Lu, which keep it in the valence. We haven't measured them in vdW-DF2. A frozen 4f shell overstates the lanthanides' contraction. In our r²SCAN tests against measured cells, insulators' volumes were typically 2% too large with Pr or Nd and 1 to 2% too small with Dy to Tm, against 0.5% too large with Y, La or Lu."], "structure": {"cell": {"a": 3.642, "c": 5.67}, "sites": [["Ho", "2c", "1/3", "2/3", 0.25]], "relaxed_in": "vdW-DF2", "starting_structure": "a measured one from the Crystallography Open Database", "before_relaxation": {"space_group": "P6_3/mmc", "cell": {"a": 3.577, "c": 5.616}, "sites": [["Ho", "2c", "1/3", "2/3", 0.25]]}}, "values": {"volume_Å3_per_atom": 32.57, "density_g_per_cm3": 8.41, "formation_energy_eV_per_atom": 0.0, "band_gap_eV": 0.0, "magnetic_order_without_4f_moments": "none"}, "measured": ["Measured at an unlisted temperature: a = 3.577 Å and c = 5.616 Å (Spedding et al., Acta Crystallographica, 1956; COD 9010994). The relaxed volume is 4.7% larger."], "notes_on_the_results": {"notes": ["Relaxed Ho: space group P6_3/mmc, 2 atoms in the primitive cell, 32.57 Å³ per atom, 8.41 g/cm³", "Neighbours: Ho has 12 Ho (6 at 3.53 and 6 at 3.64 Å) [anticuboctahedron].", "Formation energy: 0.000 eV per atom, from hcp Ho (space group P6_3/mmc).", "Magnetism: no moments. No lower state came from starting with parallel or opposed spins. Ho's 4f moment is left out, since its 4f electrons are held in the core.", "Band gap (vdW-DF2): none, so it is a metal. The density of states at the Fermi level, averaged over about 0.1 eV, is 1.87 per eV per atom."]}, "run_times": {"this_calculation": ["VASP, vdW-DF2 single point, 7 runs (light settings): from 15 s (2 atoms, 756 k-points) to 85 s (4 atoms, 378 k-points, spin-polarised) on 16 vCPUs, summing to 4.4 min.", "The learned potential PET-OMat, finite-difference Hessian to precondition DFT's relaxation, 2 runs (2 atoms): 7 to 9 s each on 4 vCPUs (AMD EPYC).", "VASP, vdW-DF2 relaxation, 2 runs (2 atoms): 38 s (847 k-points, 3 steps) and 1.8 min (2,250 k-points, 4 steps) on 16 vCPUs.", "VASP, vdW-DF2 single point with band energies (2 atoms, 847 k-points, bands at 174 k-points): 28 s on 16 vCPUs (Intel Xeon).", "Together these used 2.0 vCPU-hours."]}}